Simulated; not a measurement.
{"formula": "La3CuSnSe7", "space_group": "P6_3", "property": "point defect", "of": {"defect": "N on Se's site", "site": ["Se", "2b", "1/3", "2/3", 0.1865]}, "method": {"name": "HSE06 supercell at one k-point, with the atoms held where r²SCAN+rVV10 left them after a search in PBEsol, and corrected for its size", "program": "VASP 6.6.1, with our DFT code for the band gap and the permittivities, and pydefect 0.10.1 for the correction", "known_error": "Only two deep acceptors' levels were checked, which were 0.06 and 0.13 eV deeper than measured; it binds localised holes less deeply than our study in r²SCAN, by up to 2 eV in the widest gaps."}, "notes": ["Only the nearest neighbours are listed, so longer bonds may be left out.", "The remaining notes are on the crystal's structure and ground state.", "r²SCAN+rVV10 puts Cu's and Ag's filled d levels too high, so such a compound's gap is typically 0.6 to 1.1 eV too narrow, and can close."], "structure": {"cell": {"a": 10.719, "c": 6.313}, "sites": [["La", "6c", 0.1372, 0.3561, 0], ["Cu", "2a", 0, 0, 0.4624], ["Sn", "2b", "1/3", "2/3", 0.5805], ["Se", "2b", "1/3", "2/3", 0.1865], ["Se", "6c", 0.0858, 0.5702, 0.7452], ["Se", "6c", 0.099, 0.2532, 0.475]], "relaxed_in": "r²SCAN+rVV10", "starting_structure": "a calculated one from the Materials Project"}, "values": {"host_band_gap_eV": 2.18, "stable_charges": [0, -1], "further_charges_may_be_stable": true, "transition_levels": [{"charges": "0/-1", "above_valence_band_eV": 0.42, "below_conduction_band_eV": 1.76}]}, "ground_state": {"method": "r²SCAN+rVV10", "program": "our DFT code", "energy_above_hull_meV_per_atom": 0, "magnetic_order": "none"}, "notes_on_the_results": {"notes": ["Charges from +1 to −1 were calculated, in a supercell of 48 atoms whose images lie 10.7 Å apart. There, at one mean-value k-point, away from Γ, VASP relaxed twelve defect structures with PBEsol, and then, with r²SCAN+rVV10, the best at each charge that the defect held. A relaxation stops, often at its first step in the second functional, once it is predicted to gain under 4 meV more in the first or 8 meV in the second, and that gain is counted. One that runs out of steps may have up to 50 meV left. The size correction (after Kumagai and Oba) uses a static permittivity of 15.6 to 19.4 by axis. Of three sites it is on the one that is lowest at a charge of −1, by 0.11 and 0.24 eV in PBEsol. Its other charges were started only there, and on another site its levels may differ.", "VASP then ran HSE06 on three of the defect's structures and on the perfect cell, with the atoms held. Those are the states that were stable in r²SCAN or might become so, and the hybrid hasn't tested any other charge. The valence-band top is the perfect cell's highest level, moved by r²SCAN's step from its k-point to the true top, and the gap of 2.2 eV is HSE06's by our DFT code. These values leave out spin–orbit coupling, which narrows the ground state's gap by 0.08 eV.", "As the Fermi level rises through the gap, the defect's charge goes from 0 to −1. (0/−1) lies 0.42 eV above the valence-band top and 1.76 eV below the conduction-band bottom. No positive state was found to be stable in the gap (but no starting structure put a second hole into the first one's distortion).", "Counting from the valence-band top, the study from r²SCAN+rVV10's energies, in the same gap, has (0/−1) at 0.58 eV. That study's energy at a charge of 0 isn't plain r²SCAN's, whose self-interaction tends to spread a carrier. The trapped hole's energy is taken from its orbital, as calculated in the same structure without that carrier.", "At a charge of −1, it has 1 Sn at 2.03 Å and 2 La at 2.40 to 2.48 Å, where Se had 1 Sn at 2.49 Å and 3 La at 3.14 Å (of which 1 La is now 3.75 Å away), and lies 0.5 Å off the site. At a charge of 0, with one unpaired electron and 60% of the atoms' spin on one Cu and one Se, it has 1 Sn at 2.04 Å and 2 La at 2.40 to 2.45 Å, where Se had 1 Sn at 2.49 Å and 3 La at 3.14 Å (of which 1 La is now 3.42 Å away), and lies 0.3 Å off the site.", "With self-interaction taken out, the study in r²SCAN traps a hole 0.58 eV from the valence-band top, at a charge of 0. Methods can differ by half an eV or more on such a carrier, even on one structure."]}, "run_times": {"this_property": ["Our DFT code, r²SCAN single point, 2 runs (24 atoms): 25 s (36 k-points) and 38 s (96 k-points) on 4 vCPUs (Intel Xeon 6975P-C).", "Our DFT code, r²SCAN single point with band energies, 3 runs (24 atoms): from 46 s (45 k-points, bands at 4 k-points) to 82 s (36 k-points, bands at 38 k-points) on 4 vCPUs (AMD EPYC), summing to 3.1 min.", "Our DFT code, HSE06 single point with band energies (24 atoms, 36 k-points, bands at 3 k-points): 8.8 min on 32 vCPUs (AMD EPYC).", "Our DFT code, r²SCAN DFPT Γ-point phonons, permittivity and Born charges with their ground state (24 atoms, 45 k-points, further k-points of its own for the field's response): 54 min on 4 vCPUs (AMD EPYC 7R43).", "pydefect, finite-size charge corrections, 19 runs: 2 to 3 s each on 4 vCPUs (AMD EPYC), summing to 45 s.", "Its runs, timed or not, include those on the perfect crystal, and the semilocal search for the defect's structures."]}}